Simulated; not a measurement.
{"formula": "Ba2MgWO6", "space_group": "Fm-3m", "property": "relaxed structure and formation energy", "method": {"name": "r²SCAN", "program": "dft", "known_error": "On oxides and halides in our tests, it missed measured formation enthalpies by 0.07 eV per atom and volumes by 1% on average. Its competing phases and elements may have used one too. Put on one zero, their energies agreed within 0.13 meV per atom in nine of ten, but about one magnetic run in fifty ended in another state."}, "notes": ["A learned potential took the relaxation's first steps, and DFT finished it. No distortion of lower symmetry was looked for, except any that an order of spins or orbitals brings, so the crystal may be unstable against one.", "The values with spin–orbit coupling rest on a further run, with no atom moved. All the others leave it out.", "The hull is built from a list of measured and predicted phases of these elements, in the same method. Most of those were relaxed by a learned potential and then loosely by DFT, which in a few left the potential's cell as it was.", "In our tests the cohesive energies of 22 transition metals missed by 0.4 eV per atom on average, and a compound carries its elements' errors in proportion.", "The formation energy is relative to bcc Ba, hcp Mg, bcc W and O₂ molecules.", "Our list of phases has no other structure of this formula, so none was compared.", "In a wide-gap oxide of Ti, V, Nb, Ta, Mo or W, the gap in r²SCAN is typically 0 to 15% below the measured edge of absorption, by our tests."], "values": {"formation_energy_eV_per_atom": -3.009, "energy_above_hull_meV_per_atom": 0, "cohesive_energy_eV_per_atom": 6.09, "band_gap_eV": 3.33, "gap_is_direct": false, "least_direct_gap_eV": 3.38, "density_g_per_cm3": 7.2, "volume_Å3_per_atom": 13.35, "magnetic_order": "none", "formation_energy_with_spin_orbit_eV_per_atom": -3.004, "band_gap_with_spin_orbit_eV": 3.3, "least_direct_gap_with_spin_orbit_eV": 3.36, "dimensions_of_bonding": 3, "is_polar": false, "nearest_neighbours_Å": {"W–O": 1.93, "Mg–O": 2.13, "Ba–O": 2.87}, "neighbours": {"Ba": "12 O at 2.87 Å [BaO₁₂ cuboctahedron]", "Mg": "6 O at 2.13 Å [MgO₆ octahedron]", "W": "6 O at 1.93 Å [WO₆ octahedron]", "O": "1 W at 1.93 Å, 1 Mg at 2.13 Å and 4 Ba at 2.87 Å"}, "shortest_distances_of_other_pairs_Å": {"Ba–Mg": 3.51, "Ba–W": 3.51}, "lowest_mixture_of_other_formulas": [{"formula": "Ba2WO5", "space_group": "Pnma", "share_of_atoms": 0.8, "formation_energy_eV_per_atom": -2.951, "structure_is_from": "the Materials Project"}, {"formula": "MgO", "space_group": "Fm-3m", "share_of_atoms": 0.2, "formation_energy_eV_per_atom": -2.973, "structure_is_from": "the Materials Project"}], "energy_above_that_mixture_meV_per_atom": -54}, "measured": ["Measured at an unlisted temperature: a = 8.108 Å (Day et al., Journal of Solid State Chemistry, 2011; COD 1563080). The relaxed volume is 0.2% larger. In the measured cell, the relaxed fractional coordinates put every atom within 0.01 Å of its measured place.", "The measured bulk modulus is 137 GPa (quoted by Sahnoun et al., 2013).", "The measured highest Raman-active phonon that isn't an LO mode is 812 cm⁻¹, by Raman spectroscopy, on a polycrystal (Diao et al., Journal of the American Ceramic Society, 2013).", "Measured: volume 13.35 Å³/atom (diffraction).", "Measured: volume 13.32 Å³/atom (diffraction)."], "structure": {"cell": {"a": 8.113}, "sites": [["Ba", "8c", 0.25, 0.25, 0.25], ["Mg", "4a", 0, 0, 0], ["W", "4b", 0.5, 0.5, 0.5], ["O", "24e", 0.262, 0, 0]], "relaxed_in": "r²SCAN", "before_relaxation": {"source": "a measured one from the Crystallography Open Database", "space_group": "Fm-3m", "cell": {"a": 8.108}, "sites": [["Ba", "8c", 0.25, 0.25, 0.25], ["Mg", "4a", 0, 0, 0], ["W", "4b", 0.5, 0.5, 0.5], ["O", "24e", 0.262, 0, 0]]}}, "notes_on_the_results": {"notes": ["Through its 12 O, Ba shares faces with 6 Ba, 4 Mg and 4 W, and corners with 12 Ba. Through its 6 O, Mg shares faces with 8 Ba, and corners with 6 W. Through its 6 O, W shares faces with 8 Ba, and corners with 6 Mg.", "The relaxed crystal is itself among the listed phases, one from the Materials Project, and the Materials Project or the COD lists a sample in its space group.", "No moments survive from a start with parallel spins.", "The band gap is indirect, from Γ to X. The least direct gap lies at X."]}, "run_times": {"relaxation_and_ground_state": ["r²SCAN single point, 3 runs (10 atoms): from 5 s (4×4×4 k-mesh) to 9 s (4×4×4 k-mesh, spin-polarised) on 4 vCPUs (AMD EPYC), summing to 22 s.", "r²SCAN relaxation (10 atoms, 4×4×4 k-mesh, 5 steps): 8 s on 4 vCPUs (AMD EPYC).", "r²SCAN single point with band energies, 3 runs (10 atoms, 4×4×4 k-mesh): from 6 s (bands at 12 k-points) to 8 s (bands at 33 k-points) on 4 vCPUs (AMD EPYC), summing to 20 s.", "r²SCAN+SOC single point with band energies (10 atoms, 4×4×4 k-mesh, bands at 8 k-points): 10 s on 4 vCPUs (AMD EPYC).", "Together these used 4.0 vCPU-minutes."]}}